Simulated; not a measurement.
{"property": "adsorption energy", "adsorbate": "N", "adsorbate_name": "nitrogen atom", "adsorbate_formula": "N", "surface": "α-quartz SiO₂(10-10) with 7.6 vicinal silanols per nm²", "series": ["Adsorption of single atoms on α-quartz SiO₂(10-10) with 7.6 vicinal silanols per nm², changing the element", "Adsorption of NHx on α-quartz SiO₂(10-10) with 7.6 vicinal silanols per nm², changing the number of H", "Adsorption of N on hydroxylated SiO₂, changing its form and face"], "definition": "The energy of the slab with one adsorbate, less those of the relaxed clean slab and the free adsorbate, so that a negative one means binding. It has no zero-point, thermal or spin–orbit term.", "method": "Plane-wave PAW DFT, with a dipole correction and Gaussian smearing of 0.01 eV, extrapolated to none. r²SCAN+rVV10 relaxed the slabs at a cutoff of 570 eV with the Γ point. rev-vdW-DF2, RPBE-D3, HSE06-D3 and ωB97M-V are self-consistent single points on those structures, at 510 eV (570 for ωB97M-V). D3 is the dftd3 library's, with zero damping for RPBE and Becke–Johnson damping for HSE06. The free adsorbate is in a box, at Γ. The DFT code's cutoffs are the middle of a smooth edge, and its single points have its search for lower electronic states. Its runs with the adsorbate are spin-polarised, with the total moment held.", "slab": "The slab was cut from the bulk crystal, with six planes of Si. Its lowest layers are held at the bulk's places, and their cut bonds are capped with OH. Its top was annealed with the learned potential PET-MAD-S 1.6, and r²SCAN+rVV10 then chose among several forms. Its cell has 30 Si, 70 O and 20 H, and one adsorbate on one side, which is 0.76 per nm².", "search": "The learned potential PET-MAD with D3 proposed poses from 64 starts and 8 further moves, and a second search proposed other sites for a product. DFT took a few steps in 21 trials, starting with 1 or 3 unpaired electrons, and went on to relax 5. The search didn't look for reactions with the surface or for sites beneath it, which may lie lower. Starts were put in contact, so a barrier may lie between the gas and a structure here.", "known_errors": "Against 14 measured energies of small molecules on hydroxylated silica, r²SCAN+rVV10 failed our check. It missed them by 0.51 eV on average (95% of their mean), mostly binding too strongly, and changes between like cases by 0.30 eV (326%). The other methods' errors in the energies were 83% in rev-vdW-DF2, 78% in RPBE-D3, 101% in HSE06-D3 and 93% in ωB97M-V. All but one of those cases set a powder against the best site of a small patch of glass, which has deep hollows and strained Si. They leave out additions across a Si–O bond, by a rule made after the first results. On quartz, the one crystal, r²SCAN+rVV10's error was 5%. None of those adsorbates was a radical or a reactive fragment. In 76 adsorptions of molecules on silicon and, less often, its oxide and nitride, mostly weak ones, the mean differences from our values corrected to CCSD(T) were 8% (0.05 eV) for r²SCAN+rVV10, 10% for rev-vdW-DF2, 12% for ωB97M-V, 15% for RPBE-D3 and 17% for HSE06-D3. In 70 random cases, two searches that were at least as thorough as this one differed by over 0.05 eV in five (by up to 1.2 eV, or about 50%), and in a sixth only one of them found a minimum with the molecule whole. So a lower structure is missed in a few per cent or more. In 25 cases, 1.3 to 2 times the area moved the energy by 0.02 eV on average (1%), and 0.19 at most. In 27 cases on nine crystalline faces, a slab half as thick again moved it by 0.01 eV on average (1%) and 0.08 at most, but on rutile TiO₂(110) the thickness moved it by up to 0.3 eV (12%).", "adsorption_energy_eV": {"r²SCAN+rVV10": -0.27, "rev-vdW-DF2": -0.58, "RPBE-D3": -0.39, "HSE06-D3": -0.27, "ωB97M-V": -0.2}, "the_same_from_half_of_N2_eV": {"r²SCAN+rVV10": 4.53, "rev-vdW-DF2": 4.57, "RPBE-D3": 4.67, "HSE06-D3": 4.64, "ωB97M-V": 4.81}, "lower_product_from_another_start": {"about": "So in r²SCAN+rVV10 the whole adsorbate is at best metastable. The barrier to this wasn't calculated and may be high, and other products may lie lower.", "binding": "It has become NH (with H from the slab, bonded to the surface's O). Within the slab 1 O–H bond opened.", "energy_from_the_same_zero_eV": {"r²SCAN+rVV10": -1.54, "rev-vdW-DF2": -1.85, "RPBE-D3": -1.7, "HSE06-D3": -1.59, "ωB97M-V": -1.45}}, "in_r²SCAN+rVV10": {"geometry": {"about": "A bond here is a distance within 0.4 Å of the sum of two covalent radii, or 0.3 Å with H.", "binding": "It is bonded to 1 O and 1 Si of the surface. Within the slab 1 Si–O bond opened.", "bonds_to_the_surface": {"adsorbate N to surface Si (which had bonds to 4 O)": {"ang": [1.76], "bond_index_ICOBI": [0.74]}, "adsorbate N to surface O (which had bonds to 2 Si)": {"ang": [1.4], "bond_index_ICOBI": [1.21]}}, "height_of_its_lowest_N_over_the_outermost_O_ang": -0.95, "largest_move_in_the_slab_but_for_H_ang": {"O": 0.64}, "shortest_distance_to_its_periodic_images_ang": 11.12}, "parts_of_the_energy_eV": {"straining_the_slab": 4.08, "joining_the_two_in_those_shapes": -4.35}, "rVV10's_term_within_the_whole_eV": -0.12, "bader_charges_e": {"net_on_the_adsorbate's_atoms": -0.67, "at_its_closest_bonds_before_and_after": {"surface Si (which had bonds to 4 O)": [3.36, 3.31], "surface O (which had bonds to 2 Si)": [-1.68, -0.98]}}, "shift_of_the_vacuum_level_on_adsorption_eV": -0.02, "moments_muB": {"free_adsorbate": 3.0, "clean_slab": 0.0, "slab_with_the_adsorbate": 1.0, "of_which_on_the_adsorbate_by_hirshfeld": 0.68, "largest_on_an_atom_of_the_slab": {"O": 0.19}}, "vibrations": {"about": "Harmonic and unscaled. The slab is fixed but for atoms bonded to the adsorbate (unless 6.5 or more times as heavy as their partner), so some modes are partly the slab's. The zero-point change is with all of it fixed. The adsorbed list has only modes with over 12% of their kinetic energy on the adsorbate. Modes against the surface are rough, and those under 100 cm⁻¹ aren't listed.", "adsorbed_per_cm": [1082], "change_of_zero_point_energy_on_adsorption_eV": 0.11}, "other_relaxed_structures": [{"binding": "It is bonded to 1 O and 1 Si of the surface. Within the slab 1 Si–O bond opened.", "closest_bonds": ["adsorbate N to surface Si (which had bonds to 4 O), 1.74 Å", "adsorbate N to surface O (which had bonds to 2 Si), 1.40 Å"], "energy_from_the_same_zero_eV": -0.16}, {"binding": "No atom of it is within bonding distance of the surface, and it has no ordinary hydrogen bond.", "moment_muB": 3.0, "energy_from_the_same_zero_eV": -0.11}], "structure": {"about": "In Å, from the slab's nearest atom, with z along the outward normal.", "cell_ang": [[11.121, 0.0, 0.0], [0.937, 11.766, 0.0], [0.0, 0.0, 26.0]], "adsorbate": ["N -0.62 -0.88 0.89"], "nearest_atoms_of_the_slab": ["O 0.00 0.00 0.00", "Si -2.26 -0.27 0.78", "Si 1.46 0.42 0.66", "O -3.01 -1.09 1.96", "H -2.11 -2.75 2.07", "O -2.12 1.32 1.04", "O -2.88 -0.52 -0.69", "H 0.81 -3.21 2.00", "O 2.33 -0.91 0.87", "O -1.55 -3.54 1.98", "O -1.00 -3.54 -0.64", "O 1.43 1.21 2.06", "Si 2.32 -2.48 0.50", "O 1.54 -2.77 -0.88", "O 1.71 -3.38 1.71", "H 0.95 2.06 2.06", "H -3.97 -1.05 2.10", "Si -1.53 -4.41 0.62", "Si 0.25 -3.39 -1.64", "O 2.03 1.40 -0.48"]}}, "orbital_levels_from_the_vacuum_eV": {"about": "A thin slab's edges differ from a thick crystal's, and may be those of either face. An empty level within 1.2 eV of the vacuum is left out.", "r²SCAN+rVV10": {"clean_slab_over_the_whole_zone": {"highest_filled": -8.49, "lowest_empty": -2.05}, "free_adsorbate": {"highest_filled": -8.85, "lowest_empty": -3.11}, "with_the_adsorbate_on_the_mesh": {"highest_filled": -6.91, "lowest_empty": -4.31, "shares_of_those_on_the_adsorbate": [0.53, 0.66]}}, "HSE06": {"clean_slab_over_the_whole_zone": {"highest_filled": -9.4, "lowest_empty": -1.85}, "free_adsorbate": {"highest_filled": -9.79, "lowest_empty": -2.74}, "with_the_adsorbate_on_the_mesh": {"highest_filled": -7.79, "lowest_empty": -3.81, "shares_of_those_on_the_adsorbate": [0.54, 0.66]}}}, "runs_below": "They are those on the slab with its adsorbate, and any that ran out of memory. The references' had like inputs, and are left out with their warnings. The first steps were stopped after six on purpose, which the DFT code can call a failure.", "run_times": ["search for poses with the learned potential PET-MAD-S 1.6.0 and D3 (121 atoms): 890 s on 16 vCPUs (AMD EPYC).", "r²SCAN+rVV10 first steps from several poses in the DFT code, 6 runs (121 atoms): 281 to 908 s each on 8 vCPUs (Intel Xeon).", "r²SCAN+rVV10 relaxation, 5 runs (121 atoms): 89 to 164 s each on 8 vCPUs (AMD EPYC, Intel Xeon).", "relaxations with a learned potential, and not DFT (121 atoms): 7 s on one shared H100.", "r²SCAN+rVV10 forces at displaced structures, for vibrations, in the DFT code (121 atoms): 2,089 s on 8 vCPUs (Intel Xeon).", "r²SCAN+rVV10 single point, 4 runs (121 atoms): 152 to 360 s each on 8 vCPUs (Intel Xeon).", "rev-vdW-DF2 and RPBE single points, 2 runs (121 atoms): 93 to 135 s each on 8 vCPUs (AMD EPYC).", "HSE06 single point, 2 runs (121 atoms): 409 to 1,456 s each on 8 vCPUs (AMD EPYC, Intel Xeon).", "run in the DFT code that needed more memory, 2 runs: 794 to 1,200 s each on 8 vCPUs (Intel Xeon).", "ωB97M-V single point, 2 runs (121 atoms): 828 to 1,622 s each on 16 vCPUs (AMD EPYC, Intel Xeon)."]}